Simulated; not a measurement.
{"formula": "BaSrSn2Sb", "space_group": "Imm2", "property": "plasma frequency and Fermi velocity", "method": {"name": "r²SCAN+rVV10", "program": "The DFT code and BoltzTraP2 26.3.1", "known_error": "In our tests on 28 metals, its plasma frequencies missed the measured ones by 13% in the median and were mostly too high, most of all in the magnets Fe and FeSn, at 1.7 and 2.6 times the measured."}, "notes": ["BoltzTraP2 interpolated the bands from 192 irreducible k-points. The sums over the Fermi surface are at 300 K, without spin–orbit coupling. The plasma frequency is Drude's, unscreened. All electrons are taken to have one mean free path λ, which isn't calculated. Correlations that make electrons heavier are left out."], "values": {"plasma_frequency_eV": 2.57, "rms_fermi_velocity_1e5_m_per_s": 4.97, "resistivity_times_mean_free_path_1e-16_ohm_m2": 39.5, "lowest_plasma_frequency_eV": 2.4, "highest_plasma_frequency_eV": 2.83, "resistivity_times_mean_free_path_along_best_axis_1e-16_ohm_m2": 34.0, "resistivity_times_mean_free_path_along_worst_axis_1e-16_ohm_m2": 44.1}, "structure": {"cell": {"a": 4.618, "b": 4.963, "c": 15.655}, "sites": [["Ba", "2a", 0, 0, 0], ["Sr", "2b", 0, 0.5, 0.2389], ["Sn", "2a", 0, 0, 0.4048], ["Sn", "2b", 0, 0.5, 0.7962], ["Sb", "2a", 0, 0, 0.5846]], "relaxed_in": "r²SCAN+rVV10", "starting_structure": "a calculated one from the Alexandria database"}, "ground_state": {"method": "r²SCAN+rVV10", "program": "dft", "energy_above_hull_meV_per_atom": 106, "magnetic_order": "none"}, "notes_on_the_results": {"notes": ["The plasma frequency is 2.83 eV along c, 2.44 along b and 2.40 along a, with a root mean square of 2.57. On their own k-mesh, these sums have 0.37 states per eV and atom at the Fermi level.", "The resistivity times λ is 34.0 × 10⁻¹⁶ Ω m² along c, 41.8 along a and 44.1 along b, with a harmonic mean of 39.5."]}, "run_times": {"this_property": ["r²SCAN+rVV10 single point with band energies (5 atoms, 243 k-points, bands at 73 k-points): 19 s on 4 vCPUs (AMD EPYC).", "r²SCAN+rVV10 single point with band energies, 2 runs (5 atoms, 243 k-points): 8 s (bands at 192 k-points) and 12 s (bands at 320 k-points) on 16 vCPUs (AMD EPYC).", "BoltzTraP2, band interpolation and Boltzmann transport, 2 runs (5 atoms, 3 bands): 3 s (73 irreducible k-points) and 3 s (192 irreducible k-points) on 4 vCPUs (AMD EPYC).", "Together these used 7.0 vCPU-minutes."]}}